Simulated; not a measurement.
{"formula": "Sr5Ca3MnFe7O24", "space_group": "Cm", "property": "relaxed structure and formation energy", "method": {"name": "r²SCAN+U (U = 1.7 eV on Mn and 2.5 eV on Fe)", "program": "dft", "known_error": "On oxides and halides with a U in our tests, it missed measured formation enthalpies by 0.03 eV per atom and volumes by 1% on average. Its competing phases and elements may have used any of our builds. Put on one zero, their energies agreed within 0.13 meV per atom in nine of ten, but about one magnetic run in fifty ended in another state."}, "notes": ["A learned potential took the relaxation's first steps, and DFT finished it. No distortion of lower symmetry was looked for, except any that an order of spins or orbitals brings, so the crystal may be unstable against one.", "The hull is built from a list of measured and predicted phases of these elements, in the same method. Most of those were relaxed by a learned potential and then loosely by DFT, which in a few left the potential's cell as it was.", "The energies of the metals with a U, and of O₂, F₂ and Cl₂, each have a shift that is fitted to measured formation enthalpies.", "The states at the Fermi level are averaged over about 0.1 eV.", "A label such as Sr1 counts that element's sites, in the structure's order.", "The formation energy is relative to fcc Sr (ferromagnetic in r²SCAN, unlike the real metal; the moments lower that metal by about 8 meV per Sr atom), fcc Ca, Mn's fitted energy, Fe's fitted energy and O₂'s fitted energy.", "r²SCAN+U can choose the wrong magnetic order, or give one to a crystal that really has none."], "caution": "Some of these results are doubtful; see the notes after them.", "structure": {"cell": {"a": 10.855, "b": 10.783, "c": 7.614, "beta": 89.99}, "sites": [["Sr", "2a", 0.0009, 0, 0.0008], ["Sr", "2a", 0.0001, 0, 0.4994], ["Sr", "2a", 0.5, 0, 0], ["Sr", "4b", 0.2483, 0.2501, 0.0005], ["Ca", "2a", 0.4975, 0, 0.4983], ["Ca", "4b", 0.25, 0.2478, 0.4986], ["Mn", "2a", 0.2502, 0, 0.2529], ["Fe", "2a", 0.2502, 0, 0.7472], ["Fe", "2a", 0.7477, 0, 0.2527], ["Fe", "2a", 0.7482, 0, 0.7469], ["Fe", "4b", 0.4996, 0.2492, 0.2526], ["Fe", "4b", 0.4999, 0.2491, 0.7468], ["O", "2a", 0.2684, 0, 0.001], ["O", "2a", 0.2299, 0, 0.499], ["O", "2a", 0.7235, 0, 0.4984], ["O", "2a", 0.7671, 0, 0.0015], ["O", "4b", 0.1231, 0.3751, 0.7673], ["O", "4b", 0.1234, 0.1264, 0.7667], ["O", "4b", 0.1242, 0.3767, 0.2332], ["O", "4b", 0.1252, 0.1249, 0.2338], ["O", "4b", 0.3702, 0.3733, 0.2748], ["O", "4b", 0.3743, 0.1242, 0.2809], ["O", "4b", 0.372, 0.3716, 0.7241], ["O", "4b", 0.3764, 0.1258, 0.7194], ["O", "4b", 0.5264, 0.2485, 0.5025], ["O", "4b", 0.4813, 0.2489, 0.9969]], "relaxed_in": "r²SCAN+U (U = 1.7 eV on Mn and 2.5 eV on Fe)", "before_relaxation": {"source": "a calculated one from the Materials Project", "space_group": "Cm", "cell": {"a": 10.999, "b": 10.996, "c": 7.771, "beta": 90.01}, "sites": [["Sr", "2a", 0, 0, 0], ["Sr", "2a", 0, 0, 0.4991], ["Sr", "2a", 0.4992, 0, 0.0001], ["Sr", "4b", 0.2496, 0.2496, 0.0001], ["Ca", "2a", 0.499, 0, 0.499], ["Ca", "4b", 0.2496, 0.2495, 0.499], ["Mn", "2a", 0.2503, 0, 0.2517], ["Fe", "2a", 0.2503, 0, 0.7476], ["Fe", "2a", 0.7489, 0, 0.2518], ["Fe", "2a", 0.7489, 0, 0.7475], ["Fe", "4b", 0.4996, 0.2493, 0.2517], ["Fe", "4b", 0.4996, 0.2493, 0.7474], ["O", "2a", 0.2502, 0, 0.0017], ["O", "2a", 0.2523, 0, 0.4976], ["O", "2a", 0.7471, 0, 0.499], ["O", "2a", 0.749, 0, 0.0003], ["O", "4b", 0.124, 0.375, 0.7437], ["O", "4b", 0.1254, 0.127, 0.7457], ["O", "4b", 0.1249, 0.3759, 0.2555], ["O", "4b", 0.1271, 0.1254, 0.2536], ["O", "4b", 0.3726, 0.3742, 0.2535], ["O", "4b", 0.3739, 0.1237, 0.2558], ["O", "4b", 0.3736, 0.3733, 0.7457], ["O", "4b", 0.3755, 0.1253, 0.7437], ["O", "4b", 0.4996, 0.2474, 0.5008], ["O", "4b", 0.4996, 0.2494, 0.9984]]}}, "values": {"formation_energy_eV_per_atom": -2.256, "energy_above_hull_meV_per_atom": 19, "band_gap_eV": 0.0, "states_at_fermi_level_per_eV_per_atom": 0.1, "unenhanced_sommerfeld_coefficient_mJ_per_K2_per_mol_of_atoms": 0.23, "density_g_per_cm3": 5.17, "volume_Å3_per_atom": 11.14, "magnetic_order": "ferromagnetic", "kind_of_order_is_decided_in_this_method": true, "net_moment_μB_per_formula_unit": 31.0, "dimensions_of_bonding": 3, "is_polar": true, "nearest_neighbours_Å": {"Fe–O": 1.88, "Mn–O": 1.89, "Ca–O": 2.43, "Sr–O": 2.49}, "neighbours": {"Sr1, Sr2, Sr3 and Sr4": "12 O at 2.49 to 3.00 Å [SrO₁₂ cuboctahedron]", "Ca1 and Ca2": "12 O at 2.43 to 3.00 Å [CaO₁₂ cuboctahedron]", "Mn": "6 O at 1.89 to 1.93 Å [MnO₆ octahedron]", "Fe1, Fe3 and Fe4": "6 O at 1.90 to 1.96 Å [FeO₆ octahedron]", "Fe2 and Fe5": "6 O at 1.88 to 1.92 Å [FeO₆ octahedron]", "O1": "1 Mn at 1.93 Å, 1 Fe at 1.94 Å (Mn–O–Fe 168°) and 4 Sr (1 at 2.51, 2 at 2.71 and 1 at 2.90 Å)", "O2": "1 Mn at 1.89 Å, 1 Fe at 1.90 Å (Mn–O–Fe 167°), 1 Sr at 2.49 Å and 3 Ca (2 at 2.68 and 1 at 2.91 Å)", "O3 and O13": "2 Fe at 1.88 to 1.93 Å (163 to 164° apart), 3 Ca at 2.43 to 3.00 Å and 1 Sr at 2.73 to 3.00 Å", "O4 and O14": "2 Fe at 1.92 to 1.96 Å (168° apart) and 4 Sr at 2.53 to 2.90 Å", "O5, O7 and O12": "2 Fe at 1.89 to 1.94 Å (167 to 171° apart), 2 Sr at 2.60 to 2.88 Å and 2 Ca at 2.53 to 2.82 Å", "O6, O9 and O11": "2 Fe at 1.90 to 1.95 Å (169 to 171° apart), 3 Sr at 2.60 to 2.88 Å and 1 Ca at 2.54 to 2.79 Å", "O8": "1 Mn at 1.92 Å, 1 Fe at 1.93 Å (Mn–O–Fe 171°), 3 Sr (2 at 2.60 and 1 at 2.78 Å) and 1 Ca at 2.77 Å", "O10": "1 Mn at 1.91 Å, 1 Fe at 1.93 Å (Mn–O–Fe 167°), 2 Ca at 2.51 and 2.52 Å and 2 Sr at 2.87 and 2.88 Å"}, "shortest_distances_of_other_pairs_Å": {"Ca–Mn": 3.26, "Ca–Fe": 3.27, "Sr–Fe": 3.29, "Sr–Mn": 3.3, "Fe–Fe": 3.76, "Mn–Fe": 3.76, "Ca–Ca": 3.79, "Sr–Ca": 3.79, "Sr–Sr": 3.8}, "lowest_mixture_of_other_formulas": [{"formula": "SrFeO3", "space_group": "Pm-3m", "share_of_atoms": 0.625, "formation_energy_eV_per_atom": -2.236, "structure_is_from": "the Materials Project"}, {"formula": "CaFeO3", "space_group": "Pnma", "share_of_atoms": 0.25, "formation_energy_eV_per_atom": -2.231, "structure_is_from": "the Materials Project"}, {"formula": "Ca2Mn3O8", "space_group": "C2/m", "share_of_atoms": 0.081, "formation_energy_eV_per_atom": -2.432, "structure_is_from": "the Materials Project"}, {"formula": "Ca2MnO4", "space_group": "I4_1/acd", "share_of_atoms": 0.044, "formation_energy_eV_per_atom": -2.784, "structure_is_from": "the Materials Project"}], "energy_above_that_mixture_meV_per_atom": 19}, "notes_on_the_results": {"notes": ["Through its 12 O, each Sr shares faces with 2 to 6 Sr, 0 to 4 Ca, 1 Mn and 7 Fe, and corners with 4 to 8 Sr and 4 to 8 Ca. Through its 12 O, Ca1 shares faces with 2 Sr, 4 Ca, 1 Mn and 7 Fe, and corners with 12 Sr. Through its 12 O, Ca2 shares faces with 4 Sr, 2 Ca, 1 Mn and 7 Fe, and corners with 8 Sr and 4 Ca. Through its 6 O, Mn shares faces with 5 Sr and 3 Ca, and corners with 6 Fe. Through their 6 O, Fe1 and Fe4 each share faces with 5 Sr and 3 Ca, and corners with 2 Mn and 4 Fe (Fe–O–Fe 163 to 171°). Through their 6 O, Fe2, Fe3 and Fe5 each share faces with 5 Sr and 3 Ca, and corners with 6 Fe (Fe–O–Fe 163 to 171°).", "No other structure of this formula was found to lie lower.", "Occupations of the d shells' natural orbitals, out of 1 for each spin, with U = 2.5 eV on Fe and 1.7 eV on Mn: Mn, majority 0.99 × 3, 0.55 × 2 and minority 0.27, 0.26, 0.13 × 3; Fe1, majority 1.00 × 3, 0.89 × 2 and minority 0.29, 0.27, 0.16 × 2, 0.15; Fe2, majority 1.00 × 3, 0.84 × 2 and minority 0.31 × 2, 0.18 × 2, 0.17; Fe3, majority 1.00 × 3, 0.88 × 2 and minority 0.28 × 2, 0.16 × 3. Other sites are left out.", "The electrons with a U may settle in several states, and this is the lowest that a search found in this cell.", "The crystal comes out as a metal with its U, which suits insulators: a U favours moments, and an order of charges or orbitals that would open a gap can be missed."]}, "run_times": {"relaxation_and_ground_state": ["The learned potential PET-OMat, first guess at the structure, which DFT may not use (40 atoms): 11 s on 4 vCPUs (AMD EPYC).", "r²SCAN+U single point, 64 runs (spin-polarised): from 19 s (40 atoms, 24 k-points) to 2.9 min (40 atoms, 200 k-points) on 16 vCPUs, summing to 49 min.", "r²SCAN+U search for the lowest filling of the orbitals, 2 runs (40 atoms, 8 k-points, spin-polarised, light settings): 50 s to 8.7 min each on 4 vCPUs (AMD EPYC).", "r²SCAN+U relaxation, 2 runs (40 atoms, 96 k-points, spin-polarised): 2.6 min (5 steps) and 3.2 min (8 steps) on 16 vCPUs (AMD EPYC).", "r²SCAN+U single point (40 atoms, 48 k-points, light settings): 73 s on 16 vCPUs (AMD EPYC).", "r²SCAN+U single point with band energies, 2 runs (40 atoms, 200 k-points, spin-polarised): 5.3 min (bands at 131 k-points) and 6.2 min (bands at 17 k-points) on 16 vCPUs.", "Together these used 19 vCPU-hours."]}}